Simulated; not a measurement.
{"formula": "C4H16I4N2O2Sn", "space_group": "P2_1/c", "property": "lattice thermal conductivity", "of": {"temperature_K": 300}, "method": {"name": "harmonic phonons by finite displacements in r²SCAN+rVV10", "program": "Our DFT code for the forces and phonopy 4.13 for the interpolation, with our own scripts for the force constants and sums", "known_error": "In our tests of r²SCAN, 11 of 136 crystals with a measured structure had an imaginary mode, and in 7 crystals whose lowest mode was at 20i to 73i cm⁻¹, VASP's lay within 9 cm⁻¹ of it."}, "notes": ["Wavevectors q are in the reciprocal axes of the conventional cell.", "The values leave out spin–orbit coupling.", "The remaining notes are on the crystal's structure and ground state.", "The gap in r²SCAN+rVV10 is typically 20 to 30% too narrow, by our tests.", "With spin–orbit coupling a gap in r²SCAN+rVV10 is usually too narrow, so it needn't be nearer the real one than the gap without."], "caution": "Some of these results are doubtful; see the notes after them.", "structure": {"cell": {"a": 9.998, "b": 8.929, "c": 8.852, "beta": 100.85}, "sites": [["N", "4e", 0.2789, 0.0722, 0.4712], ["H", "4e", 0.206, 0.0017, 0.4119], ["H", "4e", 0.2393, 0.0504, 0.6956], ["H", "4e", 0.2412, 0.1797, 0.4655], ["H", "4e", 0.2618, 0.704, 0.0968], ["H", "4e", 0.362, 0.0746, 0.4177], ["H", "4e", 0.3862, 0.6706, 0.2642], ["H", "4e", 0.4106, 0.0927, 0.6833], ["H", "4e", 0.4611, 0.7243, 0.5417], ["Sn", "2a", 0, 0, 0], ["C", "4e", 0.3219, 0.0253, 0.635], ["C", "4e", 0.3532, 0.6393, 0.1433], ["O", "4e", 0.4569, 0.6681, 0.0561], ["I", "4e", 0.0249, 0.715, 0.7907], ["I", "4e", 0.3169, 0.0436, 0.0695]], "relaxed_in": "r²SCAN+rVV10", "starting_structure": "a measured one from the Crystallography Open Database"}, "values": {"conductivity_W_per_m_K": null}, "ground_state": {"method": "r²SCAN+rVV10", "program": "our DFT code", "energy_above_hull_meV_per_atom": 85, "magnetic_order": "none"}, "notes_on_the_results": {"notes": ["Those differ slightly, which adds to the error of any difference between the runs, and can by itself fail a check.", "No conductivity was calculated, since the Boltzmann equation needs every phonon to be real.", "There are imaginary modes at 3 of the 9 wavevectors that were calculated. The lowest calculated mode is 10i cm⁻¹ at q = (1/3, 0, 0). It has 68% of its kinetic energy on I and 31% on Sn. So the crystal would probably distort at 0 K, unless zero-point motion prevents it. Heat can make such a structure stable, which harmonic phonons can't show.", "The remaining notes are on the crystal's structure and ground state.", "The ground state's band edges weren't searched for again with spin–orbit coupling, so its gap with that may be too wide."]}, "run_times": {"this_property": ["Our DFT code, r²SCAN+rVV10 single point, 492 runs: from 18 s (58 atoms, 48 k-points) to 3.1 min (174 atoms, 12 k-points) on 16 vCPUs, summing to 8.1 h.", "Our DFT code, r²SCAN DFPT permittivity and Born charges with their ground state (58 atoms, 36 k-points, 96-point k-mesh for the field's response in a reduced basis): 18 min on 16 vCPUs (Intel Xeon).", "Our DFT code, r²SCAN DFPT permittivity and Born charges with their ground state (58 atoms, 120 k-points, 294-point k-mesh for the density and further k-points of its own for the field's response): 20 min on 32 vCPUs (Intel Xeon).", "phonopy, phonon spectrum and thermal properties from given force constants (58 atoms): 27 s on 4 vCPUs (AMD EPYC).", "phonopy, phonon density of states from given force constants (58 atoms): 6 s on 4 vCPUs (AMD EPYC).", "Together these used 145 vCPU-hours."]}}